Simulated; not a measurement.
{"formula": "MoCr2Ge", "space_group": "P4_2/mmc", "property": "altermagnetism and spin splitting", "method": {"name": "r²SCAN", "program": "dft", "known_error": "Its classing of a given order agreed with a second analysis for all 137 antiferromagnets in our tests, so it is as sure as the calculated order and structure."}, "notes": ["The remaining notes are on the crystal's structure and ground state.", "r²SCAN puts the magnetic metals Cr, Fe and Co too low in energy beside many of their compounds, so one that has been made can seem unstable, most of all where that element is among its competing phases.", "r²SCAN can give a metal moments that are too large, or that the real one lacks, and can choose the wrong order."], "caution": "The crystal's structure or ground state is in some doubt; see the notes after the results.", "structure": {"cell": {"a": 4.756, "c": 4.91}, "sites": [["Mo", "2e", 0, 0, 0.25], ["Cr", "4k", 0.2548, 0.5, 0.5], ["Ge", "2c", 0, 0.5, 0]], "relaxed_in": "r²SCAN", "starting_structure": "a calculated one from the Open Quantum Materials Database"}, "values": {"is_altermagnet": false, "largest_spin_moment_within_a_sphere_μB": 2.35, "best_other_order_less_best_altermagnet_meV_per_magnetic_atom": -255}, "ground_state": {"method": "r²SCAN", "program": "dft", "energy_above_hull_meV_per_atom": 76, "magnetic_order": "antiferromagnetic"}, "notes_on_the_results": {"notes": ["In the calculated order, spins are opposed in all of the Cr–Cr pairs at 2.33 Å and in all at 2.42 Å. The real crystal's pattern can be another.", "It isn't an altermagnet, since an inversion takes one spin's atoms to the other's, which makes the two spins' bands the same at every k-point. Of the orders that were searched, the best altermagnet lies 255 meV per Cr higher. That compares the best order of each sort on the structure and k-points of the search's rougher runs, and so leaves out what each gains by relaxing.", "The remaining notes are on the crystal's structure and ground state.", "In its magnetic order, a distortion strains the crystal by up to 0.2%, which is averaged out in the structure that is given."]}}